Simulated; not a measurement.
{"formula": "La12Al7Si", "space_group": "I4/mcm", "property": "relaxed structure and formation energy", "method": {"name": "r²SCAN", "program": "dft", "known_error": "On alloys and other crystals with few anions or none in our tests, it missed measured formation enthalpies by 0.05 eV per atom and volumes by 1.5% on average. Its competing phases and elements may have used any of our builds. Put on one zero, their energies agreed within 0.13 meV per atom in nine of ten, but about one magnetic run in fifty ended in another state."}, "notes": ["A learned potential took the relaxation's first steps, and DFT finished it. No distortion of lower symmetry was looked for, except any that an order of spins or orbitals brings, so the crystal may be unstable against one.", "The hull is built from a list of measured and predicted phases of these elements, in the same method. Most of those were relaxed by a learned potential and then loosely by DFT, which in a few left the potential's cell as it was.", "The states at the Fermi level are averaged over about 0.1 eV.", "A label such as La1 counts that element's sites, in the structure's order.", "The formation energy is relative to double hcp La, fcc Al and diamond Si.", "Our list of phases has no other structure of this formula, so none was compared."], "caution": "Some of these results are doubtful; see the notes after them.", "structure": {"cell": {"a": 12.194, "c": 16.408}, "sites": [["La", "8g", 0, 0.5, 0.1538], ["La", "8h", 0.1681, 0.6681, 0], ["La", "32m", 0.0625, 0.1932, 0.1367], ["Al", "4c", 0, 0, 0], ["Al", "8h", 0.3846, 0.8846, 0], ["Al", "16l", 0.1822, 0.6822, 0.2051], ["Si", "4a", 0, 0, 0.25]], "relaxed_in": "r²SCAN", "before_relaxation": {"source": "a guess, made by putting other elements into another crystal's structure, and relaxing or resizing it with learned potentials", "space_group": "I4/mcm", "cell": {"a": 12.11, "c": 16.442}, "sites": [["La", "8g", 0, 0.5, 0.1548], ["La", "8h", 0.1715, 0.6715, 0], ["La", "32m", 0.0615, 0.1942, 0.1369], ["Al", "4c", 0, 0, 0], ["Al", "8h", 0.385, 0.885, 0], ["Al", "16l", 0.1812, 0.6812, 0.206], ["Si", "4a", 0, 0, 0.25]]}}, "values": {"formation_energy_eV_per_atom": -0.391, "energy_above_hull_meV_per_atom": 34, "cohesive_energy_eV_per_atom": 4.24, "band_gap_eV": 0.0, "states_at_fermi_level_per_eV_per_atom": 0.81, "unenhanced_sommerfeld_coefficient_mJ_per_K2_per_mol_of_atoms": 1.91, "density_g_per_cm3": 5.13, "volume_Å3_per_atom": 30.5, "magnetic_order": "ferromagnetic", "kind_of_order_is_decided_in_this_method": false, "net_moment_μB_per_formula_unit": 0.68, "dimensions_of_bonding": 3, "is_polar": false, "nearest_neighbours_Å": {"Al–Al": 2.76, "La–Si": 3.1, "La–La": 3.16, "La–Al": 3.21}, "neighbours": {"La1": "7 La (1 at 3.16, 4 at 3.83 and 2 at 3.84 Å) and 6 Al (2 at 3.21, 2 at 3.25 and 2 at 3.90 Å)", "La2": "5 Al (2 at 3.37, 2 at 3.52 and 1 at 3.73 Å) and 10 La (2 at 3.84, 4 at 3.97 and 4 at 3.99 Å)", "La3": "1 Si at 3.10 Å, 5 Al at 3.30 to 3.53 Å and 6 La at 3.50 to 4.02 Å", "Al1": "8 La at 3.34 Å [distorted cube]", "Al2": "9 La at 3.21 to 3.73 Å", "Al3": "1 Al at 2.76 Å and 9 La at 3.25 to 3.90 Å", "Si": "8 La at 3.10 Å"}, "lowest_mixture_of_other_formulas": [{"formula": "LaAl", "space_group": "Cmcm", "share_of_atoms": 0.533, "formation_energy_eV_per_atom": -0.466, "structure_is_from": "the Materials Project"}, {"formula": "La3Al", "space_group": "P6_3/mmc", "share_of_atoms": 0.333, "formation_energy_eV_per_atom": -0.259, "structure_is_from": "the Materials Project"}, {"formula": "La5Si3", "space_group": "I4/mcm", "share_of_atoms": 0.133, "formation_energy_eV_per_atom": -0.676, "structure_is_from": "the Materials Project"}], "energy_above_that_mixture_meV_per_atom": 34}, "notes_on_the_results": {"notes": ["The relaxed crystal is itself among the listed phases, one built by analogy with a form of Y₁₂Al₇Si.", "The magnetic order is undecided, since the lowest states are too close to rank with confidence. DFT often gives a metal weak moments that the real one lacks, so this one's may not be real."]}, "run_times": {"relaxation_and_ground_state": ["The learned potential PET-MAD, first guess at the structure, which DFT may not use (40 atoms): 17 s on 4 vCPUs (Intel Xeon).", "r²SCAN single point (40 atoms, 2×2×2 k-mesh, spin-polarised): 79 s on 4 vCPUs (Intel Xeon).", "r²SCAN single point, 13 runs: from 13 s (40 atoms, 75 k-points, light settings) to 6.9 min (40 atoms, 75 k-points, spin-polarised, light settings) on 16 vCPUs, summing to 29 min.", "r²SCAN relaxation (40 atoms, 45 k-points, spin-polarised, 6 steps): 87 s on 16 vCPUs (AMD EPYC).", "r²SCAN single point with band energies (40 atoms, 75 k-points, bands at 37 k-points, spin-polarised): 2.5 min on 16 vCPUs (AMD EPYC).", "Together these used 8.9 vCPU-hours."]}}